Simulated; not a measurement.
{"film": "amorphous In–Sb oxide (In:Sb = 5:1)", "defect": "an oxygen vacancy", "series": "Oxygen vacancies in amorphous In–Sb oxide (In:Sb = 5:1), from site to site", "method": "Plane-wave PAW DFT in our DFT code, at the one k-point (¼, ¼, ¼) and at the film's own fixed lattice. r²SCAN found the structures, with the middle of a smooth cutoff at 330 eV in the searches and then at 540 eV. HSE06, DD-PBE0 and HISS are single points at those structures, at 510 eV. DD-PBE0 has 1/ε∞ = 0.25 of exact exchange, by the film's calculated ε∞, and HISS is a double range-separated hybrid. An even number of electrons was relaxed without spin, and then tested for a lower magnetic state in r²SCAN, but in the hybrids only at saddles with a narrow gap. \"HSE06, relaxed\" is no single point, but has each structure converged again in HSE06. At each charge DFT relaxed starting structures about the site, and for a full shell that stayed there a learned potential proposed more. The lowest form at the site was taken, which needn't be the lowest in the cell. Where hops were searched, it then settled, step by step, into any lower minimum that it reaches with its electrons kept, either over less than 0.2 eV or, if that minimum is no hop away, by a way no higher than its lowest hop. Values are for the settled form unless they say otherwise. A vacancy lies at that O site of the perfect film which is left over when all O are matched to those by the least movement, so it can move while trapped electrons stay on some of the same metals. An ionised one often settles at another site, and its main level then includes that move. Annealing, which wasn't done, would let an ionised one find lower sites and the glass close up further about it, and so raise its levels. Where no other start held two electrons, some moved metals or an O by 1 to 3 Å to make room for them, and how fast such a form arises is unknown. A formation energy has the Fermi level at the conduction edge, counts O from ½O₂ and H from ½H₂ at rest, and has Kumagai and Oba's correction for a charge's images. A level (q/q′) is the Fermi level at which those charges tie. Levels are counted from the same method's conduction edge in the perfect cell, with its atoms at rest, so a negative one is in the gap and a positive one in the band. That edge is at Γ, from a 2×2×2 mesh. Electrons that spread over more than a quarter of the atoms are the band's, and give no value. Atoms' shares and charges, lengths and harmonic wavenumbers are r²SCAN's. A free energy adds the ideal gas and three modes for each atom that comes or goes, and no other change in the film's vibrations or edges. To see whether the glass itself had relaxed, each full shell's form was undone, with any missing O put back in the best of up to 25 holes. A form one hop away wasn't, and may include such a gain. It's the end of one of the lowest few hops, and others may end lower. A metal counts as bonded to O and to H within 2.65 and 2.45 Å for In and 2.55 and 2.25 Å for Sb. A bond to O is broken or made if it passes that by 0.15 Å on both sides. Coordinates are in Å from the O, the vacant site, the H or the middle of two H.", "film's_making": "The film is modelled by 6 cubic and periodic cells of 160 atoms, with no surface and no hydrogen of their own. They're fully oxidised (In at +3, Sb at +5), so no cation dopes them, and they have no carriers. A learned potential cooled each from a melt, at 30 K/ps from 1,900 to 700 K, at no pressure. Its cations began mixed at random, and cells so small can't show whether they would separate. 4 more of this film's cells were dropped for an O–O bond. r²SCAN relaxed the cells to zero pressure, though a cube keeps a shear stress, mostly of 1 to 2 GPa, and aged them: it put a vacancy (neutral, and +2) or a proton at each O, or a hydride beside each metal atom, relaxed, undid that and relaxed again, and kept forms that were over 0.04 eV lower with no O–O or metal–metal bond. A wider search can still find lower ones. A sputtered or ALD film isn't made so, and its structure may differ.", "known_errors": "A random sample of defects was repeated, across some tens of amorphous oxides of In or Sn with various other cations. At the same structures, 34 r²SCAN levels differed in VASP by 0.03 eV, and 70 formation energies by 0.05 (root mean squares; 2 and 4% of the gap). From each method's conduction edge, 136 levels lay on average 0.53 eV higher in r²SCAN than in the RPA with G₀W₀'s edge, and 0.38 higher in HSE06 (20 and 14% of G₀W₀'s gap). DD-PBE0's and HISS's differed from the RPA's by 2 and 4% of it (root mean squares), though their gaps are 19 and 23% wider. None of those was a one-electron level, or that of a hydroxyl's own search. The following tests are of the same methods in amorphous In–Ga–Zn oxides, and not in this film. At 34 sites r²SCAN's search was repeated with twice the effort and another seed. Of their 60 forms, 49 kept their energy within 0.05 eV. Seven came out lower, by up to 0.4 eV (about 30% of r²SCAN's gap), and four higher, by up to 0.75. Forms in five compositions were relaxed again in cells eight times as large, in r²SCAN at the lower cutoff and with no new search. Some bare vacancies then gave their electrons to the band, and fell by 0.4 to 1.5 eV (30% of r²SCAN's gap or more), so the small cell can hold forms that a film wouldn't. They were all three neutral ones whose filled level lay within 0.3 eV of the conduction edge, three of 13 from there to 0.7, and seven of nine at +1 within 0.6, but none of 13 deeper forms. With electrons kept at the defect, 39 levels moved by 0.05 eV (root mean square; 4% of that gap), and 81 formation energies by 0.06, but 20 others, in which more than five atoms move over 0.5 Å, by 0.18 (15%). Where the ionised vacancy barely stays at its site, how far it settles depends on the search. ", "lab_check": "Nothing that this method gives for defects in this film has been checked against measurements. Against six measured amorphous oxides with Sn or Mg, HSE06's gaps were on average 31% too narrow, and HISS's and DD-PBE0's 12 and 15% off (root mean squares). What follows is of the same method in oxides of In, Ga and Zn alone. We found no measured thermodynamic level or formation energy of this defect in an amorphous film, so those and their trends with composition are unchecked. In crystalline ZnO, each method makes the vacancy deep, with no stable +1 charge, as is observed. Its filled level's depth there was 32% (1.0 eV) less than its absorption peak's energy in HSE06, which misses our bar of 0.8 eV, and 9 to 11% less in DD-PBE0 and HISS. With no bar set, 53 neutral vacancies' filled levels in amorphous InGaZnO₄ were compared with the mean optical depths of states in two sorts of transistor, which were put down to vacancies only by comparison with DFT. On average HSE06's were 17 and 31% too shallow, DD-PBE0's 36 and 13% too deep, and HISS's within 15%. HSE06's gap of amorphous InGaZnO₄ is 21% under measured ones, and DD-PBE0's and HISS's are 8 to 9% over.", "cell": {"atoms": "In50 Sb10 O100", "side_Å": 12.94, "film's_density_g/cm³": 6.74}, "site": "cell 6, site 141 (In2Sb), an O that was chosen at random, apart from its cell's others", "that_O_in_the_perfect_film": {"its_metals_(and_how_many_O_each_has)": "Sb at 1.99 Å (6 O), In at 2.16 Å (5 O), In at 2.22 Å (5 O)", "Bader_charge_e": -1.3, "electron's_potential_energy_over_the_mean_at_O_eV": -0.12, "atoms_within_3.5_Å_xyz": "O 0.00 0.00 0.00; Sb -0.41 0.46 -1.89; In -0.28 1.40 1.62; In 1.53 -1.58 -0.29; O 1.08 -0.83 -2.24; In -2.56 -0.73 0.17; O -1.77 -0.99 -1.81; O -2.30 0.97 1.30; O -1.74 1.85 -1.26; O 0.73 2.11 -1.92; O 1.77 1.38 1.96; O -1.90 -2.06 1.52; O 2.72 -1.00 1.38; O 0.82 -3.00 0.99; O -0.49 0.02 3.34"}, "cell's_gap_eV": {"r²SCAN": 0.94, "HSE06": 1.86, "DD-PBE0": 2.54, "HISS": 2.7, "HSE06, relaxed": 1.96}, "calculated_static_permittivity_in_the_correction": 16.4, "charges": [{"charge": "+2", "starting_structures": "28, of which 4 went to another place or bonding", "has_settled_at_another_O_site": {"its_metals_(and_how_many_O_each_has)": "Sb at 1.99 Å (6 O), In at 2.15 Å (5 O), In at 2.22 Å (5 O)", "Bader_charge_e": -1.29, "electron's_potential_energy_over_the_mean_at_O_eV": -0.09}, "from_the_chosen_site_Å": 2.72, "film's_change": {"furthest_move": "O by 2.17 Å", "move_over_0.5_Å": "2 O", "bonds_broken": "2 In–O", "bonds_made": "2 In–O"}, "atoms_within_3.5_Å_xyz": "O 1.27 0.64 1.60; Sb 1.52 1.66 -0.03; In -0.81 0.31 2.25; O -2.17 0.81 0.76; In 0.37 -1.98 -1.54; O 0.78 1.76 -1.82; O 1.22 -2.39 0.25; O -1.23 -0.85 -2.44; O 2.86 0.26 -0.42; O 0.08 2.90 0.56; In -2.98 -0.48 -1.16; O -2.35 1.55 -1.75; O 1.73 -1.05 -2.74; In -0.65 1.06 -3.19; In -1.94 2.83 0.00; In 3.05 -0.92 1.36", "formation_energy_eV": {"r²SCAN": 3.15, "HSE06": 3.37, "DD-PBE0": 4.0, "HISS": 4.7, "HSE06, relaxed": 3.42}, "of_which_the_images'_correction_in_r²SCAN_eV": 0.34, "a_lower_form_one_hop_away": {"hop": "the vacancy moves", "barrier_in_r²SCAN_eV": 0.3, "formation_energy_eV": {"r²SCAN": 2.66, "HSE06": 2.82, "DD-PBE0": 3.44, "HISS": 3.97, "HSE06, relaxed": 2.91}}, "formation_energy_at_the_chosen_site,_before_it_settles_eV": {"r²SCAN": 3.28, "HSE06": 3.5, "DD-PBE0": 4.13, "HISS": 4.81, "HSE06, relaxed": 3.58}}, {"charge": "+1", "starting_structures": "4, of which 1 gave electrons to the conduction band", "trapped_electrons": {"of_the_highest_filled_level": "Sb with 5 O has 20% (and gains 0.50 e)"}, "film's_change": {"furthest_move": "In by 0.40 Å", "bonds_broken": "1 In–O"}, "trapped_electrons'_Kohn–Sham_level_eV": {"r²SCAN": -0.19, "HSE06": -0.57, "DD-PBE0": -1.2, "HISS": -1.03, "HSE06, relaxed": -0.77}, "formation_energy_eV": {"r²SCAN": 3.5, "HSE06": 3.56, "DD-PBE0": 3.9, "HISS": 4.48, "HSE06, relaxed": 3.59}, "of_which_the_images'_correction_in_r²SCAN_eV": 0.09}, {"charge": "0", "starting_structures": "34", "trapped_electrons": {"in_a_bond_or_lone_pair_whose_level_is_mixed_with_r²SCAN's_highest_valence_state,_or_lies_under_it": "Sb with 4 O (and gains 1.10 e)"}, "film's_change": {"furthest_move": "O by 1.04 Å", "move_over_0.5_Å": "2 O and 1 In", "bonds_broken": "1 In–O and 1 Sb–O", "bonds_made": "1 In–O"}, "atoms_within_3.5_Å_xyz": "Sb -0.41 0.57 -1.68; In -0.37 1.60 1.92; O 1.13 -0.92 -2.07; In 1.64 -2.08 -0.42; O -2.19 0.91 1.29; In -2.69 -0.82 0.12; O 1.65 1.21 1.96; O 0.79 2.14 -1.82; O -1.74 -1.97 1.48; O -1.73 2.17 -1.25; O 2.70 -1.07 1.25; O 0.88 -3.08 1.17", "trapped_electrons'_Kohn–Sham_level_eV": {"HSE06": -1.69, "DD-PBE0": -2.36, "HISS": -2.35, "HSE06, relaxed": -1.76}, "formation_energy_eV": {"r²SCAN": 3.39, "HSE06": 3.25, "DD-PBE0": 3.26, "HISS": 3.72, "HSE06, relaxed": 3.21}, "a_lower_form_one_hop_away": {"hop": "the vacancy moves", "barrier_in_r²SCAN_eV": 1.96, "formation_energy_eV": {"r²SCAN": 3.04, "HSE06": 2.86, "DD-PBE0": 2.87, "HISS": 3.21, "HSE06, relaxed": 2.86}}}], "level_(+2/0)_from_the_conduction_edge_eV": {"r²SCAN": 0.12, "HSE06": -0.06, "DD-PBE0": -0.37, "HISS": -0.49, "HSE06, relaxed": -0.11}, "that_level_with_the_lower_forms_one_hop_away_eV": {"r²SCAN": 0.19, "HSE06": 0.02, "DD-PBE0": -0.29, "HISS": -0.38, "HSE06, relaxed": -0.03}, "stable_charge_at_the_conduction_edge,_before_any_hop": {"r²SCAN": "+2", "HSE06": "0", "DD-PBE0": "0", "HISS": "0", "HSE06, relaxed": "0"}, "those_methods_agree_on_it": false, "levels_with_every_charge_at_the_chosen_site_eV": {"(+2/0)": {"r²SCAN": 0.06, "HSE06": -0.13, "DD-PBE0": -0.44, "HISS": -0.54, "HSE06, relaxed": -0.18}, "(+2/+1)": {"r²SCAN": 0.22, "HSE06": 0.06, "DD-PBE0": -0.23, "HISS": -0.33, "HSE06, relaxed": 0.01}, "(+1/0)": {"r²SCAN": -0.11, "HSE06": -0.32, "DD-PBE0": -0.64, "HISS": -0.75, "HSE06, relaxed": -0.38}}, "correlation_energy_U_there,_the_second_electron's_level_less_the_first's_eV": {"r²SCAN": -0.33, "HSE06": -0.38, "DD-PBE0": -0.41, "HISS": -0.42, "HSE06, relaxed": -0.4}, "repeats": [{"method": "Exact exchange with RPA correlation in our DFT code, on r²SCAN's orbitals, with a screening cutoff of 200 eV and at the same k-point and structures. The program warns of so coarse a mesh, but in one InGaZnO₄ cell a 2×2×2 one moved a level and two barriers by under 0.01 eV (about 1% of a barrier). The gap and the edge are G₀W₀'s, on r²SCAN, with a 2×2×2 mesh and a screening cutoff of 100 eV, and the images' correction is r²SCAN's.", "cell's_gap_eV": 2.06, "level_(+2/0)_from_the_conduction_edge_eV": -0.45}], "notes": ["At charge +1, in r²SCAN and HSE06, the highest filled level lies over the conduction edge or within 0.6 eV of it, so in a larger cell the band may take its electrons.", "In HSE06, the other charge is the stable one after that hop."], "note_on_the_runs": "A run of rough relaxations has up to four, with the time of all and the steps of the longest.", "run_times": ["rough r²SCAN relaxations of a search, in our DFT code, 24 runs (159 to 160 atoms): 80 to 1,267 s each on 4 vCPUs (AMD EPYC, Intel Xeon).", "relaxations with a learned potential, and not DFT, 2 runs (159 atoms): 6 to 9 s each on one shared H100.", "r²SCAN relaxation and single point, in our DFT code, 5 runs (159 to 160 atoms): 246 to 748 s each on 8 vCPUs (Intel Xeon).", "single points in HSE06, DD-PBE0, HISS, with the search for lower states, in our DFT code, 4 runs (159 atoms): 38 to 178 s each on one H100.", "HSE06 relaxation and single point, in our DFT code, 4 runs (159 atoms): 22 to 77 s each on one H100.", "the molecule O₂ in each method, in our DFT code (2 atoms): 82 s on one H200.", "r²SCAN force constants by finite differences, in our DFT code (160 atoms): 510 s on 8 vCPUs (Intel Xeon).", "single point with r²SCAN, then GW, in our DFT code (160 atoms): 47 s on one H100.", "single point with r²SCAN, then the RPA, in our DFT code, 2 runs (159 atoms): 92 to 97 s each on one H100.", "single points in HSE06, DD-PBE0, HISS, with the search for lower states, in our DFT code (160 atoms): 1,272 s on 16 vCPUs (Intel Xeon).", "HSE06 relaxation and single point, in our DFT code (160 atoms): 425 s on 16 vCPUs (AMD EPYC).", "single points in r²SCAN, HSE06, DD-PBE0, HISS, with the search for lower states, in our DFT code (160 atoms): 2,874 s on 32 vCPUs (AMD EPYC).", "single points in HSE06, with the search for lower states, in our DFT code (160 atoms): 43 s on one H100."]}